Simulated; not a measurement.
{"formula": "Fe3Ni", "space_group": "P4/mmm", "property": "optical response and colour of a metal", "method": {"name": "r²SCAN", "program": "dft", "known_error": "In our tests on 21 metals, its reflectance near 633 nm missed the measured one by 4 percentage points in the median, but by 19 to 28 in copper, TiN and AuAl₂, and in an earlier test by 38 in VN."}, "notes": ["The spectrum is that of independent particles, without local fields or spin–orbit coupling. The free electrons' damping isn't calculated, but taken as 0.1 eV. The transitions between bands are smeared by 0.1 eV, and their lifetimes, which would smooth peaks and dips, are left out.", "A reflectance is a flat surface's at normal incidence, and the colour is that of its mirror reflection in daylight. They and ε are means over polarisations. The film is free-standing and has that mean ε, and the sunlight is AM1.5G. The sphere is far smaller than the wavelength, and a value for a range is a mean over photon energy. The dip is the lowest clear local minimum from 390 to 750 nm, and its place is only rough.", "These are the figures of the magnetic order that is given, and can change much with that order. The plasma energy and colour can be far off if the moments are false.", "The lowest plasmon is taken as the first energy at which ε₁ rises through zero with an ε₂ under 2, or under 5 if that zero is sharp. The strongest peak of energy loss can lie far higher. Over 8 eV ε₁ often grazes zero, so the plasmon can be many eV wide, and another zero could have counted. Its energy hasn't been tested against measurement.", "The remaining notes are on the crystal's structure and ground state.", "r²SCAN puts the magnetic metals Cr, Fe and Co too low in energy beside many of their compounds, so one that has been made can seem unstable, most of all where that element is among its competing phases.", "r²SCAN can give a metal moments that are too large, or that the real one lacks, and can choose the wrong order."], "values": {"unscreened_plasma_energy_of_free_electrons_eV": 6.64, "least_unscreened_plasma_energy_over_polarisations_eV": 6.51, "polarisation_of_plasmon_and_onset": "none, as they are those of the mean ε", "lowest_plasmon_eV": 15.52, "interband_onset_eV": null, "reflectance_percent": {"450 nm": 57, "550 nm": 53, "633 nm": 56, "650 nm": 56}, "permittivity_at_633_nm": {"ε1": -3.0, "ε2": 18}, "dip_in_reflectance": {"wavelength_nm": 560, "reflectance_percent": 53}, "interband_ε2": {"0.5 eV": 36, "0.75 eV": 41, "1 eV": 24, "1.25 eV": 18, "1.5 eV": 18, "2 eV": 17, "3 eV": 15, "5 eV": 6.0}, "plasmonic_quality_−ε1/ε2_at_633_nm": 0.17, "colour_CIELAB": {"L*": 78, "a*": 2, "b*": -3, "C*": 3}, "sunlight_absorbed_by_an_opaque_piece_percent": 35, "daylight_through_a_10_nm_film_percent": 24, "width_of_hyperbolic_range_eV": 0.0, "absorption_of_a_small_sphere_in_water_um2_per_um3": {"400 to 700 nm": 15, "700 to 1350 nm": 5.5}, "mean_interband_ε2_from_800_to_2500_nm": 27}, "structure": {"cell": {"a": 2.854, "c": 5.693}, "sites": [["Fe", "1a", 0, 0, 0], ["Fe", "2h", 0.5, 0.5, 0.2494], ["Ni", "1b", 0, 0, 0.5]], "relaxed_in": "r²SCAN", "starting_structure": "a calculated one from the Alexandria database"}, "ground_state": {"method": "r²SCAN", "program": "dft", "energy_above_hull_meV_per_atom": 27, "magnetic_order": "ferromagnetic"}, "notes_on_the_results": {"notes": ["The free electrons' plasma energy is 6.64 eV (6.7 across c and 6.5 along c). The mean ε₁ first rises through zero at 7.07 eV, but with an ε₂ of 2.8 that is too damped to count as a plasmon. With such a loss a zero counts only if its width is under a fifth of its energy, and this one's width is 1.43 eV. The lowest zero that is sharp, or has little loss, is the plasmon at 15.52 eV. By axis, the lowest plasmons are: none under 8 eV (a zero at 2.20 eV is too damped) across c and 7.06 eV along c.", "Up to 8 eV, the mean ε₂ of the transitions between bands has a local peak of 5.5 at 7.6 eV. It is already over 1 at 0.3 eV, the lowest energy that is looked at, so no onset is given. A clear window, in which it stays under 1 just above the plasmon, is looked for only where the plasmon lies under 5 eV.", "The absorption of a small sphere of it in water has no strong, clear peak between 0.5 and 5 eV, but rises to 88 μm² per μm³ by 5 eV. The sphere's plasmon needs ε₁ near −3.5 and a small ε₂.", "From 2.20 eV to 2.32 eV, ε₁ is negative for one polarisation and positive for another, and that is the widest of several such stretches. But to count as hyperbolic it has to be larger in size than ε₂ in both, and no such range is 0.05 eV wide. Within that stretch it comes nearest at 2.24 eV, where ε is 0.20 + 19i across c and −1.9 + 18i along c."]}, "run_times": {"this_property": ["r²SCAN single point with independent-particle optics (4 atoms, 4,536 k-points, 2,268-point k-mesh for the optics, 76 bands, k·p interpolation between the k-points, spin-polarised): 3.0 min on 4 vCPUs (AMD EPYC)."]}}